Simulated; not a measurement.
{"formula": "Sc8MgAg2", "space_group": "C2/m", "property": "plasma frequency and Fermi velocity", "method": {"name": "r²SCAN", "program": "The DFT code and BoltzTraP2 26.3.1", "known_error": "In our tests on 28 metals, its plasma frequencies missed the measured ones by 13% in the median and were mostly too high, most of all in the magnets Fe and FeSn, at 1.7 and 2.6 times the measured."}, "notes": ["BoltzTraP2 interpolated the bands from 4942 irreducible k-points. The sums over the Fermi surface are at 300 K, without spin–orbit coupling. The plasma frequency is Drude's, unscreened. All electrons are taken to have one mean free path λ, which isn't calculated. Correlations that make electrons heavier are left out.", "These are the figures of the magnetic order that is given, and can change much with that order."], "caution": "The crystal's structure or ground state is in some doubt; see the notes after the results.", "values": {"plasma_frequency_eV": 1.84, "rms_fermi_velocity_1e5_m_per_s": 1.65, "resistivity_times_mean_free_path_1e-16_ohm_m2": 26.2, "lowest_plasma_frequency_eV": 1.62, "highest_plasma_frequency_eV": 2.05, "resistivity_times_mean_free_path_along_best_axis_1e-16_ohm_m2": 22.3, "resistivity_times_mean_free_path_along_worst_axis_1e-16_ohm_m2": 32.3, "spin_polarisation_of_current_percent": -8}, "structure": {"cell": {"a": 15.069, "b": 4.897, "c": 7.761, "beta": 118.44}, "sites": [["Sc", "4i", 0.0994, 0, 0.4668], ["Sc", "4i", 0.1862, 0, 0.9545], ["Sc", "4i", 0.3487, 0, 0.789], ["Sc", "4i", 0.4399, 0, 0.2716], ["Mg", "2a", 0, 0, 0], ["Ag", "4i", 0.2802, 0, 0.3686]], "relaxed_in": "r²SCAN", "starting_structure": "a calculated one from the Alexandria database"}, "ground_state": {"method": "r²SCAN", "program": "dft", "energy_above_hull_meV_per_atom": 65, "magnetic_order": "ferromagnetic", "kind_of_order_is_decided_in_this_method": false}, "notes_on_the_results": {"notes": ["The plasma frequency is 2.05 eV along b, 1.82 at 17° from the normal to the ab plane and 1.62 at 17° from a, with a root mean square of 1.84.", "The resistivity times λ is 22.3 × 10⁻¹⁶ Ω m² along b, 26.0 at 18° from the normal to the ab plane and 32.3 at 18° from a, with a harmonic mean of 26.2.", "The mean plasma frequency is 1.24 eV for the majority spin and 1.35 eV for the minority spin, which add in squares. In these sums the two spins have 0.64 and 0.43 states per eV and atom, with root-mean-square velocities of 1.45 and 1.92 × 10⁵ m/s. With one relaxation time, the current's spin polarisation is 8%, in favour of the minority spin.", "The remaining notes are on the crystal's structure and ground state.", "The magnetic order is undecided, since the lowest states are too close to rank with confidence. DFT often gives a metal weak moments that the real one lacks, so this one's may not be real."]}, "run_times": {"this_property": ["r²SCAN single point with band energies, 18 runs (11 atoms, 420 k-points, spin-polarised): from 47 s (bands at 85 k-points) to 85 s (bands at 633 k-points) on 16 vCPUs (AMD EPYC), summing to 20 min.", "BoltzTraP2, band interpolation and Boltzmann transport, 4 runs (11 atoms, 19 bands): from 4 s (85 irreducible k-points) to 22 s (1,897 irreducible k-points) on 4 vCPUs (AMD EPYC), summing to 37 s.", "BoltzTraP2, band interpolation and Boltzmann transport (11 atoms, 19 bands, 4,942 irreducible k-points): 64 s on 32 vCPUs (AMD EPYC).", "Together these used 6.1 vCPU-hours."]}}